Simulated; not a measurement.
{"title": "A matched pair for the selective deposition of HfO₂: HfCl₄, with HexSH as the inhibitor, on W(110) and on Si₃N₄", "precursor": "HfCl₄ [hafnium tetrachloride]", "inhibitor": "HexSH [hexanethiol]", "co-reactant": "H₂O [water]", "series": ["Selective deposition: each precursor, after HexSH [hexanethiol], on two surfaces. The first is bare W(110), and the second is amorphous Si₃N₄ with 4.3 NH₂ and 4.3 NH per nm²", "Selective deposition: HfCl₄ [hafnium tetrachloride], after each inhibitor, on two surfaces. The first is bare W(110), and the second is amorphous Si₃N₄ with 4.3 NH₂ and 4.3 NH per nm²"], "method": "Plane-wave PAW DFT, on periodic slabs. Learned potentials quenched any glass and proposed the poses and paths, and r²SCAN+rVV10 refined the lowest, so it gives the structures, bond lengths and charges. The other functionals' energies are single points on those structures, with hybrids only where the slab has a gap. A lower pose or path may exist, and only a few sorts of first reaction were searched. On a layer those were up to three sorts at what is left of the surface, and one attack on the inhibitor.", "known_errors": "Such calculations failed our test of whether they predict a measured selectivity. A kinetic rule, which we fixed beforehand, turned their energies into a call of growth on one surface, on the other, or with no selectivity. It was right for 22 of 50 published cases (44%), where always saying “no selectivity” is right for 25. Of the 25 selective cases it got 6 and had 3 backwards, and it called 9 of the other 25 selective. Where all the functionals agreed it was right for 19 of 38. On 24 further cases it got 11, as does that same guess. This tests the slabs, the energies and that rule together, and says nothing of any one energy's accuracy. The simpler comparisons of rates that are given here weren't tested themselves, and neither they nor the methods' agreement should be read as a forecast of whether or where a film grows. Each surface is one small, ideal patch, which is taken to stay as it is. A rate is that of the most reactive site that was found, however scarce, so a face with few such sites can seem as reactive as one with many. Steps, grain boundaries, dirt, later reactions, the precursor's decomposition in the gas and the growth of nuclei are left out, so a ratio of first steps' rates isn't a film's selectivity. This method's transition states missed our check against measurements: r²SCAN+rVV10 put 18 of 19, mostly of small molecules on silicon and metals, lower against the gas than experiments do, and was off by 0.38 eV on average (76% of their mean size, or 3.7 decades in a rate at 250 °C), and rev-vdW-DF2 by 0.30 eV (59%). A second check judged r²SCAN+rVV10's mean errors by pass marks that we fixed beforehand. Its measurements are mostly of small molecules, and its desorptions mostly of weakly bound ones, near 200 K. The 55 free-energy barriers to desorption from metals were 22% off, mostly too high, which passes, but is no better than guessing one value for all (rev-vdW-DF2 was 30% off, mostly too low, and misses). Without Au and Ag r²SCAN+rVV10's error is 32%, which would miss. The 31 on bare oxides and graphite were 18% off, which passes (rev-vdW-DF2 was 29% off, and misses). The 20 prefactors of desorption were 1.5 decades off, mostly too high, which only just passes, but is no better than guessing one value for all. The 16 free-energy barriers to a first reaction on metals were 26% off, mostly too low, which misses (rev-vdW-DF2 was 26% off, mostly too low, and misses). The 14 free-energy barriers to a layer's decomposition on metals were 51% off, mostly too high, which misses, and is no better than guessing one value for all (rev-vdW-DF2 was 50% off, and misses). The worst was four times too high, in a perfect layer that left its fragments no free site, and 3 more layers gave no value. The 10 chances that a precursor reacts at a collision were 4.2 decades off, too high in 8, which misses, and is no better than guessing one value for all (rev-vdW-DF2 was 4.0 decades off, too high in 8, and misses). About half of those references are our estimates from the dose that saturates a face, whereas the calculation is for its best site. The 12 chances that H₂ or CH₄ reacts at a collision with a metal were 1.6 decades off, too high in 12, which passes (rev-vdW-DF2 was 1.0 decades off, too high in 10, and passes). The 43 full layers' densities were 27% off, which misses. On metals the outcome was right for 42 of 43 molecules that react on heating, and 18 of 27 that leave whole, which misses. Another 5 of its slowest cases hadn't ended. No rate was checked for a precursor of Mo, Ru or Hf, on a native oxide, or for any precursor on a layer. The Si₃N₄ slab isn't in its lowest form. The values here count from the slab as it was prepared, unless they say otherwise.", "definitions": "Energies are electronic ones, in eV, with no zero-point term. A binding energy, a top and a reaction energy count from the surface and the molecule apart, and are negative where they lie lower. A reaction's top is its highest saddle, or what stands in for one, and its products may lie higher still. Its barrier is that top above the whole molecule's bound state, as it's given. No barrier was searched between that state and the gas or a path's start, so the desorption barrier is taken as the binding's size. A reaction's values are those of the site where its path was followed, and its product may lie lower at another. A table of the fastest reaction's rates takes each method's own fastest at each temperature. But on a layer each reaction's way in from the gas was followed too, and gives the top where it's the harder step. A layer's loss counts from the intact layer, with any co-reactant apart. It's that of one of the better-held molecules, so a weaker one may go sooner, and the last ones later. A method that has no value for it is given r²SCAN+rVV10's in the fates. Those and the uptakes are a freshly dosed layer's, before any co-reactant. A star marks what is bound to the surface, and ·H a molecule or ligand that has taken up a hydrogen.", "rates": {"about": "Rates are by transition-state theory, from each named method's energies on r²SCAN+rVV10's structures, with a value for each temperature. The spread is the range of the methods' logarithms. rev-vdW-DF2 and optB88-vdW are close kin, so their agreement shows little. Gases are ideal, with their translation, rigid rotation, symmetry number and spin. Calculated vibrations are r²SCAN+rVV10's harmonic ones, of the whole molecule and of the surface's light atoms that it engages. A small imaginary one counts as real, and any under 50 cm⁻¹ is raised to that. Vibrations from the clean face are r²SCAN+rVV10's harmonic ones for the same sort of state without the inhibitor, so they leave out any entropy that crowding takes. Estimated vibrations come from a rule of ours, which turns a gas's rigid motions into soft vibrations and is fitted to calculated ones, so their prefactors are only typical ones. On 919 calculated states, most of them outside that fit, it misses the free energy's thermal part by 12% on average (about 13-fold in a rate at 280 °C), and by far more with bulky ligands, so it's shifted to match a like calculated state where there is one. Every site is taken to cover 0.2 nm², to match the calculated one, to ignore its neighbours and to trap each molecule that strikes it while it's empty. Desorption follows from that by detailed balance. “At once” marks a constant over kT/h, about 10¹³ s⁻¹, where this theory fails and no spread is given. A reaction's rate is how fast an unreacted site is converted for good, if that were its only reaction. A product can fall back until its by-product leaves, or until a further step uses it up, which is assumed to take a second. Only the time that a site spends unreacted is counted, so a rate can exceed that step's. A reaction with no barrier, whose product lies below the bound molecule, is taken straight from the gas, with no wait as that molecule, so its rate is an upper limit. A layer's group that leaves as a molecule counts as lost only once it's in the gas. An H atom that splits off an arriving molecule on a metal is assumed not to return. The rate includes the wait for a molecule, so it can't exceed the collisions, and methods that all reach that limit may still differ on the barrier. Tunnelling, other conformers and a weakly bound molecule's free gliding are left out, so the spread isn't the whole error. These are single steps on an ideal face, and not rates of growth.", "celsius": [150, 250, 350], "pressures_Pa": {"precursor": 10, "inhibitor": 100, "co-reactant": 100}}, "surfaces": {"W(110)": {"is": "bare W(110)", "work_function_eV": {"r²SCAN+rVV10": 4.99}}, "Si₃N₄": {"is": "amorphous Si₃N₄ with 4.3 NH₂ and 4.3 NH per nm²", "note": "This is one patch of 1.2 nm² of one glass, whose sites differ from each other and from other patches'. Its top has tetrahedra that share an edge, which may be unusually reactive.", "slab's_band_edges_from_the_vacuum_eV": {"r²SCAN+rVV10": {"highest_filled": -4.53, "lowest_empty": -0.76}, "HSE06-D3(BJ)": {"highest_filled": -5.15, "lowest_empty": -0.75}}}}, "precursor_on_the_clean_surfaces": {"W(110)": {"cell": "1.13 nm², 64 atoms before the gas, 3×3 k-points and 510 eV", "whole_molecule": {"held_by": "4 bonds between its Hf and the face's W and 3 bonds between its Cl and the face's W", "shortest_distances_Å": {"its Hf to the face's W": 2.76, "its Cl to the face's W": 2.51}, "its_most_stretched_bond": "Hf–Cl, by 10%", "bader_charge_of_the_bound_molecule_e": -0.65, "binding_energy_eV": {"r²SCAN+rVV10": -3.09, "rev-vdW-DF2": -2.74, "optB88-vdW": -2.7, "spread": "0.39 eV (13%)"}, "vibrations": "calculated", "desorption": {"log10_prefactor_per_second_at_250_C": 17.4, "log10_rate_constant_per_second": {"r²SCAN+rVV10": [-18.1, -11.3, -6.7], "rev-vdW-DF2": [-14.0, -8.0, -3.9], "optB88-vdW": [-13.5, -7.6, -3.6], "spread": [4.6, 3.7, 3.1]}}}, "fastest_reaction_by_r²SCAN+rVV10_at_250_C": {"equation": "HfCl₄ → HfCl₃* + Cl*", "doubts": ["Some of these results are doubtful; see the notes after them."], "sort": "scission of its Hf–Cl bond", "lengths_at_its_top_Å": {"Hf–Cl, parting": 3.27}, "bader_charge_of_the_gas's_atoms_at_its_end_e": -1.16, "reaction_energy_eV": {"rev-vdW-DF2": -2.66, "optB88-vdW": -2.48}, "vibrations": "calculated", "log10_prefactor_per_second_at_250_C": 12.2, "notes_on_the_results": {"doubts": ["By r²SCAN+rVV10 at 250 °C its product mostly falls back, so its rate rests on the assumed further step, and would be higher if that is quicker, as when its parts move apart on the metal or one of them desorbs."]}}}, "Si₃N₄": {"cell": "1.16 nm², 105 atoms before the gas, 1×1 k-points and 510 eV", "whole_molecule": {"held_by": "2 bonds between its Hf and the face's N and 1 hydrogen bond between its Cl and the face's H", "shortest_distances_Å": {"its Hf to the face's N": 2.32, "its Cl to the face's H": 2.37}, "its_most_stretched_bond": "Hf–Cl, by 7%", "bader_charge_of_the_bound_molecule_e": -0.2, "binding_energy_eV": {"r²SCAN+rVV10": -2.08, "rev-vdW-DF2": -1.84, "optB88-vdW": -2.03, "HSE06-D3(BJ)": -2.35, "ωB97M-V": -2.29, "spread": "0.51 eV (25%)"}, "vibrations": "calculated", "desorption": {"log10_prefactor_per_second_at_250_C": 17.7, "log10_rate_constant_per_second": {"r²SCAN+rVV10": [-5.6, -1.1, 1.9], "rev-vdW-DF2": [-2.8, 1.1, 3.8], "optB88-vdW": [-5.0, -0.7, 2.3], "HSE06-D3(BJ)": [-8.9, -3.8, -0.3], "ωB97M-V": [-8.2, -3.2, 0.1], "spread": [6.1, 4.9, 4.1]}}}, "fastest_reaction_by_r²SCAN+rVV10_at_250_C": {"equation": "N–H* + HfCl₄ → N–HfCl₃* + HCl", "sort": "exchange of its Cl with the face's N–H", "lengths_at_its_top_Å": {"N–H, parting": 1.52, "Hf–Cl, parting": 4.18, "Hf–N, forming": 2.13}, "reaction_energy_with_the_by_product_in_the_gas_eV": {"r²SCAN+rVV10": -0.81, "rev-vdW-DF2": -0.64, "optB88-vdW": -0.76, "HSE06-D3(BJ)": -1.02, "ωB97M-V": -0.99, "spread": "0.38 eV (47%)"}, "desorption_barrier_of_the_by_product_eV": {"r²SCAN+rVV10": 0.48, "rev-vdW-DF2": 0.44, "optB88-vdW": 0.48, "HSE06-D3(BJ)": 0.49, "ωB97M-V": 0.37, "spread": "0.12 eV (25%)"}, "vibrations": "calculated", "log10_prefactor_per_second_at_250_C": 12.0}}}, "inhibitor_on_the_clean_surfaces": {"W(110)": {"cell": "1.13 nm², 64 atoms before the gas, 3×3 k-points and 510 eV", "whole_molecule": {"held_by": "2 bonds between its S and the face's W", "shortest_distances_Å": {"its S to the face's W": 2.42}, "bader_charge_of_the_bound_molecule_e": -0.26, "binding_energy_eV": {"r²SCAN+rVV10": -2.35, "rev-vdW-DF2": -2.02, "optB88-vdW": -2.01, "spread": "0.34 eV (14%)"}, "vibrations": "calculated", "desorption": {"log10_prefactor_per_second_at_250_C": 19.0, "log10_rate_constant_per_second": {"r²SCAN+rVV10": [-8.3, -3.1, 0.4], "rev-vdW-DF2": [-4.4, 0.1, 3.1], "optB88-vdW": [-4.3, 0.2, 3.2], "spread": [4.0, 3.3, 2.8]}}}, "fastest_reaction_by_r²SCAN+rVV10_at_250_C": {"equation": "HexSH → C₆H₁₃S* + H*, by S–H scission", "doubts": ["Some of these results are doubtful; see the notes after them."], "sort": "scission of its S–H bond", "bader_charge_of_the_gas's_atoms_at_its_end_e": -1.13, "vibrations": "calculated", "notes_on_the_results": {"doubts": ["No barrier was found on the path to its product, so its rate is an upper limit."]}}, "other_reactions": [{"equation": "HexSH → C₆H₁₃S* + H*, by C–H scission", "doubts": ["Some of these results are doubtful; see the notes after them."], "notes_on_the_results": {"doubts": ["Its reaction energy is that of a lower form of the product, to which no way was calculated."]}}]}, "Si₃N₄": {"cell": "1.16 nm², 105 atoms before the gas, 1×1 k-points and 510 eV", "whole_molecule": {"held_by": "1 hydrogen bond between its H and the face's N and 1 hydrogen bond between its S and the face's H", "shortest_distances_Å": {"its H to the face's N": 2.12, "its S to the face's H": 2.48}, "bader_charge_of_the_bound_molecule_e": -0.03, "binding_energy_eV": {"r²SCAN+rVV10": -0.86, "rev-vdW-DF2": -0.8, "optB88-vdW": -1.03, "HSE06-D3(BJ)": -1.02, "ωB97M-V": -0.9, "spread": "0.23 eV (27%)"}, "vibrations": "calculated", "desorption": {"log10_prefactor_per_second_at_250_C": 17.9, "log10_rate_constant_per_second": {"r²SCAN+rVV10": [8.8, 10.5, 11.7], "rev-vdW-DF2": [9.4, 11.1, 12.1], "optB88-vdW": [6.8, 8.9, 10.3], "HSE06-D3(BJ)": [6.9, 9.0, 10.4], "ωB97M-V": [8.2, 10.1, 11.3], "spread": [2.6, 2.2, 1.8]}}}, "fastest_reaction_by_r²SCAN+rVV10_at_250_C": {"equation": "NH₂* + HexSH → C₆H₁₃S* + NH₃", "sort": "condensation of its S–H with the face's N–H group", "lengths_at_its_top_Å": {"S–H, parting": 2.35, "H–N, forming": 1.02, "Si–S, forming": 2.83}, "reaction_energy_with_the_by_product_in_the_gas_eV": {"r²SCAN+rVV10": -0.37, "rev-vdW-DF2": -0.38, "optB88-vdW": -0.53, "HSE06-D3(BJ)": -0.55, "ωB97M-V": -0.42, "spread": "0.18 eV (49%)"}, "desorption_barrier_of_the_by_product_eV": {"r²SCAN+rVV10": 0.55, "rev-vdW-DF2": 0.52, "optB88-vdW": 0.58, "HSE06-D3(BJ)": 0.56, "ωB97M-V": 0.54, "spread": "0.06 eV (11%)"}, "vibrations": "calculated", "log10_prefactor_per_second_at_250_C": 11.5}, "other_reactions": [{"equation": "HexSH → C₆H₁₃S* + H*, by S–H scission, opening one of the face's Si–N bonds", "notes_on_the_results": {"doubts": ["At 250 °C its product mostly falls back."]}}]}}, "inhibitor_layers": {"W(110)": {"form": "a layer of C₆H₁₃S from HexSH, held by S–W bonds (HexSH → C₆H₁₃S* + ½ H₂)", "molecules_in_the_cell": 9, "molecules_per_nm2": 6.1, "height_Å": 10.6, "bonds_to_the_face": {"S–W": {"for_each_molecule": 2.9, "mean_Å": 2.48}}, "share_of_the_face_hidden_from_above": 0.99, "widest_opening_from_above_Å": 0.3, "widest_opening_with_one_missing_Å": 3.1, "energy_of_adding_the_first_eV": {"rev-vdW-DF2": -2.76, "optB88-vdW": -2.78}, "loss_by_heat": {"equation": "C₆H₁₃S* → C₆H₁₃* + S*", "doubts": ["Some of these results are doubtful; see the notes after them."], "vibrations": "calculated and estimated", "notes_on_the_results": {"doubts": ["By r²SCAN+rVV10 at 250 °C its product mostly falls back, so its rate of crossing is an upper limit on its decomposing by this path.", "In C₆H₁₃S* → C₆H₁₃* + S* nothing was followed to the gas. Its products lie where the path ended, which may be far above their lowest places. So the molecule may decompose nearly as fast as it crosses that top.", "The layer is crowded, in that its weakest molecule gains 0.6 eV less than a lone one in r²SCAN+rVV10. Any one molecule's loss can relieve that, so a fast loss may only thin the layer."]}}, "loss_by_H₂O": {"equation": "C₆H₁₃S* + H₂O → HexSH + OH*", "doubts": ["Where a top has no imaginary vibration, its softest one is taken as the reaction's.", "Some of these results are doubtful; see the notes after them."], "note": "In r²SCAN+rVV10 its top is crossed far faster than this, and the rate is set by the escape of what leaves.", "reaction_energy_with_the_by_product_in_the_gas_eV": {"rev-vdW-DF2": 2.12, "optB88-vdW": 2.35}, "vibrations": "calculated", "notes_on_the_results": {"doubts": ["A stretch of its way has no located saddle, and a higher one may lie there.", "Its top has no imaginary vibration among the atoms that were moved, so it's very flat, or needs more of the face to move.", "Its saddle is very loose, or another motion's.", "This is of H₂O's binding. The face has rearranged under the bound molecule, in that 1 of its W–S bonds parted. The binding includes that, and no barrier to it was searched for.", "The layer is crowded, in that its weakest molecule gains 0.6 eV less than a lone one in r²SCAN+rVV10. Any one molecule's loss can relieve that, so a fast loss may only thin the layer."]}}}, "Si₃N₄": {"form": "a layer of C₆H₁₃S and H from HexSH, held by S–Si bonds, in which each molecule has opened one of the face's own bonds (HexSH → C₆H₁₃S* + H*)", "molecules_in_the_cell": 3, "molecules_per_nm2": 2.6, "height_Å": 6.6, "bonds_to_the_face": {"S–Si": {"for_each_molecule": 1.0, "mean_Å": 2.17}}, "share_of_the_face_hidden_from_above": 0.83, "widest_opening_from_above_Å": 3.3, "widest_opening_with_one_missing_Å": 3.1, "face's_protons_left_in_the_cell": {"N–H": 18}, "energy_of_adding_the_first_eV": {"r²SCAN+rVV10": -1.61, "rev-vdW-DF2": -1.46, "optB88-vdW": -1.68, "HSE06-D3(BJ)": -1.76, "ωB97M-V": -1.62, "spread": "0.30 eV (19%)"}, "notes_on_the_results": {"doubts": ["By r²SCAN+rVV10 this form wouldn't be taken up in 100 s at 100 Pa and then stay for a second, between 100 and 300 °C, so the layer may not form."]}}}, "precursor_on_a_full_layer": {"W(110)": {"note": "These take the layer as given, though r²SCAN+rVV10 doesn't show it to stay at 150 or 250 or 350 °C.", "cell": "1.48 nm², with 264 atoms in the slab and its layer, 2×2 k-points and a cutoff of 510 eV", "whole_molecule": {"held_by": "no bond or hydrogen bond, going by distances", "shortest_distances_Å": {"its Hf to an inhibitor's H": 2.91}, "height_of_its_Hf_above_the_undisturbed_layer's_highest_heavy_atom_Å": 3.6, "bader_charge_of_the_bound_molecule_e": -0.08, "binding_energy_eV": {"r²SCAN+rVV10": -0.27, "rev-vdW-DF2": -0.2, "optB88-vdW": -0.33, "spread": "0.13 eV (48%)"}, "vibrations": "estimated", "desorption": {"log10_rate_constant_per_second": {"r²SCAN+rVV10": ["at once", "at once", "at once"], "rev-vdW-DF2": ["at once", "at once", "at once"], "optB88-vdW": ["at once", "at once", "at once"]}}}, "fastest_reaction_by_r²SCAN+rVV10_at_250_C": {"equation": "[C₆H₁₃S]* + HfCl₄ → Cl* + [C₆H₁₃S]HfCl₃, where the inhibitor's group is in square brackets", "doubts": ["Its way in between the inhibitors wasn't followed all the way from the gas, and may have a higher point.", "Some of these results are doubtful; see the notes after them."], "sort": "an attack at the S that anchors the inhibitor, with a ligand going to the face's W", "lengths_at_its_top_Å": {"Hf–Cl, parting": 3.89, "Hf–S, forming": 2.72}, "reaction_energy_with_the_by_product_in_the_gas_eV": {"r²SCAN+rVV10": 1.62, "rev-vdW-DF2": 1.44, "optB88-vdW": 1.66, "spread": "0.22 eV (14%)"}, "vibrations": "estimated", "log10_prefactor_per_second_at_250_C": 11.3, "notes_on_the_results": {"doubts": ["Its saddle wasn't followed down to the reactants and the products.", "The surface without what leaves was built afresh from the undisturbed layer, which gave a lower form than the search's own. No path to that form was searched.", "In the learned potential its products didn't keep the equation's bonds while they lay together on the surface, so only their energy apart is given."]}}}, "Si₃N₄": "It wasn't calculated, since this layer isn't shown to stay at any of these temperatures, by any of the methods."}, "precursor_on_a_layer_with_one_molecule_missing": {"W(110)": {"note": "These take the layer as given, though r²SCAN+rVV10 doesn't show it to stay at 150 or 250 or 350 °C.", "cell": "1.48 nm², with 244 atoms in the slab and its layer, 2×2 k-points and a cutoff of 510 eV", "whole_molecule": {"held_by": "no bond or hydrogen bond, going by distances", "shortest_distances_Å": {"its Hf to an inhibitor's H": 3.23}, "height_of_its_Hf_above_the_undisturbed_layer's_highest_heavy_atom_Å": 1.9, "bader_charge_of_the_bound_molecule_e": -0.07, "binding_energy_eV": {"r²SCAN+rVV10": -0.47, "rev-vdW-DF2": -0.44, "optB88-vdW": -0.65, "spread": "0.21 eV (45%)"}, "vibrations": "estimated", "desorption": {"log10_prefactor_per_second_at_250_C": 16.5, "log10_rate_constant_per_second": {"r²SCAN+rVV10": [12.2, 13.0, "at once"], "rev-vdW-DF2": [12.6, "at once", "at once"], "optB88-vdW": [10.1, 11.3, 12.1], "spread": [2.5, null, null]}}}, "notes_on_the_results": {"doubts": ["The search met a form of the layer that lies 0.29 eV below the one that it was given, and its energies count from that."]}}, "Si₃N₄": "It wasn't calculated, since this layer isn't shown to stay at any of these temperatures, by any of the methods."}, "comparison": {"about": "These are calculated steps on ideal slabs, and no forecast of whether or where a film grows, even where the methods agree. A rule that we built on such steps called 22 of 50 published cases of selective deposition rightly (44%), where always saying “no selectivity” gets 25. What follows comes from the same states as the rates above. The precursor's uptake is how often an empty site gains it for at least a second. Where the bound molecule stays that long, every collision is assumed to count, less any that a calculated saddle before that state turns back. Otherwise it's the collisions times the chance of its likeliest reaction that leaves its central atom there. It has a range where a product can fall back or carry that atom off, or where the whole molecule, if it ignored its neighbours, would fill most sites but leaves within a second, as the further step that uses that state up takes a second or no time. Where r²SCAN+rVV10 has a by-product leave within that second, its calculated exit is the further step, and gives no range. By our own criterion the inhibitor stays where a lone molecule takes the layer's form within 100 s at 100 Pa, and then can't return to the gas within a second. A form that loses an H to a metal, or an acidic one to a bare metallic nitride's N or a metal's adsorbed O (whose hop to the metal is assumed), stays instead unless it's over 0.2 eV uphill in free energy, with that H adsorbed or gone as H₂ at 0.1 Pa, and always where we lack the H's energy. The layer is then taken to be complete, unless heat removes one of its molecules, or takes one over the top of a scission on a metal (other than a β hydrogen's), within a second, which may only thin it, and the precursor then has no rate. Nor has it where a form that wouldn't last crosses such a top, or loses one of two fragments other than H, sooner than it returns to the gas. Otherwise, where no form stays the surface is taken to be clean, though a few molecules may still break there, and where only another form does, whose layer wasn't calculated, the precursor has no rate. A layer is full by our own cut-off on what a further molecule gains, and a missing molecule's site is as it was before the inhibitor came. Further bonds, cross-links and reactions of a molecule's leftover ligands are left out, and only a few sorts of loss were searched. A form that has given off a by-product is assumed not to return, though on a hydroxylated oxide it might, by taking a neighbouring OH's proton.", "the_inhibitor's_fate": {"W(110)": {"r²SCAN+rVV10": ["thins or decomposes", "thins or decomposes", "thins or decomposes"], "rev-vdW-DF2": ["thins or decomposes", "thins or decomposes", "thins or decomposes"], "optB88-vdW": ["thins or decomposes", "thins or decomposes", "thins or decomposes"]}, "Si₃N₄": {"r²SCAN+rVV10": ["has no known fate (its layer's energies and a lone molecule's disagree)", "has no known fate (its layer's energies and a lone molecule's disagree)", "doesn't stay"], "rev-vdW-DF2": ["has no known fate (its layer's energies and a lone molecule's disagree)", "has no known fate (its layer's energies and a lone molecule's disagree)", "doesn't stay"], "optB88-vdW": ["has no known fate (its layer's energies and a lone molecule's disagree)", "has no known fate (its layer's energies and a lone molecule's disagree)", "stays in another form"], "HSE06-D3(BJ)": ["has no known fate (its layer's energies and a lone molecule's disagree)", "has no known fate (its layer's energies and a lone molecule's disagree)", "doesn't stay"], "ωB97M-V": ["doesn't stay by the paths that were found", "doesn't stay by the paths that were found", "doesn't stay"]}}, "log10_of_the_precursor's_uptake_on_W(110)_over_that_on_Si₃N₄": {"without the inhibitor": {"r²SCAN+rVV10": [0.0, 0.0, 0.0], "rev-vdW-DF2": [0.0, 0.0, 0.0], "optB88-vdW": [0.0, 0.0, 0.0], "spread": [0.0, 0.0, 0.0]}}, "at_250_C": {"without the inhibitor": "By r²SCAN+rVV10, on W(110) the precursor binds by 3.1 eV and stays, and is assumed to be taken up at every collision, which is an upper limit, as any barrier on its way in is left out. On Si₃N₄ the precursor binds by 2.1 eV and stays, and is assumed to be taken up at every collision, which is an upper limit, as any barrier on its way in is left out. Its calculated uptake is within tenfold on the two by all 3 methods. It's over 1 s⁻¹ on both by all 3 methods."}}}